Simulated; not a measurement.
{"formula": "SrPd2P4", "space_group": "Fddd", "property": "vacancy", "of": {"defect": "P vacancy", "charge": 0}, "method": {"name": "r²SCAN supercell, relaxed in a fixed cell", "program": "dft", "known_error": "In 25 pure metals the vacancy's energy was 0.3 eV from the measured one on average and up to 1.1 eV off; no alloy or metallic compound was checked, and of magnetic compounds only two oxides, whose O vacancies were 0.3 and 0.9 eV too high."}, "notes": ["It is in a supercell of 56 atoms that repeats every 10.0 Å.", "In the compound the chemical potential of P is at most its element's, and wherever it is lower, the vacancy costs less by as much."], "structure": {"origin_choice": 2, "cell": {"a": 5.365, "b": 9.989, "c": 19.783}, "sites": [["Sr", "8a", 0.125, 0.125, 0.125], ["Pd", "16g", 0.125, 0.125, 0.5073], ["P", "32h", 0.0554, 0.3217, 0.5725]], "relaxed_in": "r²SCAN", "starting_structure": "a guess, made by putting other elements into another crystal's structure, and relaxing or resizing it with learned potentials"}, "values": {"formation_energy_with_its_atom_put_in_its_element_eV": 1.62, "the_same_with_no_atom_moved_eV": 1.96, "element_as": "black P (space group Cmce; measured enthalpies usually start from red P or else from white P, which lies higher)", "change_of_net_moment_muB": 0.0}, "ground_state": {"method": "r²SCAN", "program": "dft", "energy_above_hull_meV_per_atom": 39, "magnetic_order": "none"}, "notes_on_the_results": {"notes": ["Relaxing moves the nearest atoms: 2 P by 0.07 Å inwards on average; 2 Pd by 0.23 Å outwards on average.", "A learned potential (PET-OMat) gave DFT its first guess, and found no other low minimum by pushing the atoms around this vacancy."]}, "run_times": {"this_property": ["The learned potential PET-OMat, relaxations of a supercell with a vacancy (55 atoms, 1 defect position): 35 s on 16 vCPUs (AMD EPYC).", "r²SCAN relaxation in a fixed cell, 2 runs (3×3×3 k-mesh, 4 steps): 80 s (55 atoms) and 2.2 min (56 atoms) on 16 vCPUs (Intel Xeon).", "r²SCAN single point, 5 runs: from 38 s (55 atoms, 3×3×3 k-mesh) to 7.2 min (55 atoms, 144 k-points) on 16 vCPUs (Intel Xeon), summing to 15 min.", "r²SCAN single point (14 atoms, 108 k-points): 23 s on 4 vCPUs (Intel Xeon).", "Together these used 5.0 vCPU-hours.", "Its runs, timed or not, include those on the perfect crystal, but not any shared ones behind its element's energy."]}}